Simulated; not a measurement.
{"formula": "Lu2AlSi2", "space_group": "Immm", "property": "Bader charges", "method": {"name": "r²SCAN, with Bader's analysis of the density", "program": "our DFT code", "known_error": "In our tests on over 100 crystals, our DFT code's and VASP's mean charges of an element differed by 0.01 e in the median, and by about 0.3 e at most, in perchlorates, where our DFT code's match a calculation with all the electrons."}, "notes": ["A Bader charge is not an oxidation state: in a salt it's usually smaller, and in an alloy it also counts how the atoms share the space.", "Our own script averages the atoms' charges, and gives any maximum of the density on a bond between two like atoms of a non-metal or metalloid to those atoms.", "Electrons between the atoms, as in an electride, count as an atom's unless the density has a maximum there."], "values": {"mean_charges_e": {"Lu": 1.47, "Al": 0.88, "Si": -1.91}, "mean_basin_volumes_Å3": {"Lu": 15.4, "Al": 13.5, "Si": 25.1}}, "structure": {"cell": {"a": 3.999, "b": 5.621, "c": 8.394}, "sites": [["Lu", "4i", 0, 0, 0.2895], ["Al", "2b", 0, 0.5, 0.5], ["Si", "4g", 0, 0.2892, 0]], "relaxed_in": "r²SCAN", "starting_structure": "a measured one from the Crystallography Open Database"}, "ground_state": {"method": "r²SCAN", "program": "our DFT code", "energy_above_hull_meV_per_atom": 0, "magnetic_order": "none"}, "run_times": {"this_property": ["Our DFT code, r²SCAN single point with Bader charges (5 atoms, 1,080 k-points): 19 s on 4 vCPUs (AMD EPYC)."]}}